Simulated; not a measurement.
{"material": "Ni3CdN", "space_group": "Pm-3m (221)", "method": "Plane-wave PAW DFT in our DFT code, on a perfect, fully ordered crystal, which may really be disordered, or stable only at another pressure or temperature. The main method, r²SCAN, relaxed it at 0 K within its space group, and searched its primitive cell for a lower electronic or magnetic state. Its Fermi surface is in r²SCAN, PBEsol, LAK (the meta-GGA of Lebeda, Aschebrock and Kümmel), HSE06 and r²SCAN with spin–orbit coupling, all from that structure and any moments, with no further search. Spin–orbit coupling is left out unless it's named. The interpolated bands were cut into sheets at a row of energies, for a thermal mean at 295 K, and Chambers's formula was summed over the electrons' semiclassical orbits on them, without magnetic breakdown. Except in any section on phonons, the scattering isn't calculated. Every state is assumed to have either the same mean free path λ or the same relaxation time, whose size then cancels from the weak-field Hall coefficient.", "definitions": "The Hall tensor R is that of E = (R B) × J, and is negative for electrons. Its mean is a third of its trace. The Hall density is 1/|eR|, from that mean, and counts the carriers only for a single round pocket. ρλ is the resistivity times an equal path, and its mean is that of the mean conductivity. The Hall mobility is the size of the mean R over the mean resistivity, so in an anisotropic metal it mixes directions. It's left out where the anisotropy is extreme, or puts it above the mobility for every choice of axes. The ballistic conductance is per area of the named plane. x lies along a, y in the plane of a and b, and z at right angles to both.", "tests": "Our tests, as shares of a Hall tensor's largest component (or of 0.5e-10 m³/C, if that is more), for assumed scattering: in the main method, finer meshes and sheets moved about 4,000 metals' tensors at 0 K by a median 0.3%, about one in 100 by over 10%, and the worst by 56%. Our own sum over the triangles stands in for the orbits where the usual sheets failed, where ρλ differs over tenfold between directions, or where the tensors at 0 and 295 K lie very far apart. In PBEsol, VASP with BoltzTraP2 repeated 131 cells of up to 8 atoms within a median 2.5% for equal paths and 5% for equal times, though a tenth were over about 20% off, and the worst 73%. The finer settings moved the mean transverse magnetoresistance at 100 T nm by a median 0.3% of itself and up to 20%, where it's over 0.001%. HSE06's k-mesh is twice as coarse as the others', and neither it nor the phonons' meshes were tested.", "lab_check": "Our Hall coefficients missed their lab check, which was fixed beforehand for equal paths. In 15 nonmagnetic compounds at room temperature, two of them silicides and none an aluminide, the main method's differed from the measured ones by a median 59%, with one sign wrong, and 5 of 14 elements' signs were wrong too. For equal times the compounds' differed by 57%, with no sign wrong. With the phonons' own scattering they differed by 39%, with no sign wrong, in the 14 that gave a value. Most of the measurements are of films or were read off figures, and three doubtful ones were left out. Other studies of three of our worst misses, which we looked for only afterwards, differ from those used by up to tenfold and lie nearer to ours, so these figures may overstate our errors up to twofold.", "doubts": ["Some of these results are doubtful; see the notes after them."], "with_the_phonons'_scattering": "Its phonons weren't calculated, so its stability is unchecked too.", "Hall_coefficient_at_295_K_for_assumed_scattering_1e-10_m3_C": {"r²SCAN": {"equal_mean_free_paths": 0.71, "equal_relaxation_times": -1.15}, "PBEsol": {"equal_mean_free_paths": 0.587, "equal_relaxation_times": -1.25}, "LAK": {"equal_mean_free_paths": 1.0, "equal_relaxation_times": -0.82}, "HSE06": {"equal_mean_free_paths": 1.21, "equal_relaxation_times": 0.046}, "r²SCAN with spin–orbit coupling": {"equal_mean_free_paths": 0.702, "equal_relaxation_times": -0.728}}, "its_mean_for_equal_paths": {"sign": "All 5 methods with a value have it positive, though they share that assumption.", "range_across_methods_1e-10_m3_C": 0.623, "as_percent_of_their_mean_size": 74.0, "equal_times_give_the_opposite_sign_in": ["r²SCAN", "PBEsol", "LAK", "r²SCAN with spin–orbit coupling"]}, "from_that_mean": {"HSE06": {"sign": "as of holes", "Hall_density_1e22_per_cm3": 5.15, "Hall_density_per_atom": 0.573, "Hall_mobility_for_each_nm_of_path_cm2_V_s": 0.958}}, "by_band_in_r²SCAN_for_equal_paths": {"about": "The bands near the Fermi level, upwards in energy, but for those with next to no part. Two that a screw axis sticks together on a face of the zone count as one.", "bands": [{"percent_of_the_conductivity": 9.7, "part_of_the_mean_Hall_coefficient_1e-10_m3_C": 2.14}, {"percent_of_the_conductivity": 90.2, "part_of_the_mean_Hall_coefficient_1e-10_m3_C": -1.42}, {"percent_of_the_conductivity": 0.1, "part_of_the_mean_Hall_coefficient_1e-10_m3_C": -0.018}]}, "magnetoresistance": {"about": "The rise of the resistivity in a field, in % and to no finer than 0.001, for equal paths. It depends only on the field times the path. A mean is over fields and currents along x, y and z. These values have no lab check.", "transverse_mean": {"r²SCAN": {"100 T nm": 1.0, "1000 T nm": 28.0}, "PBEsol": {"100 T nm": 1.0, "1000 T nm": 29.0}, "LAK": {"100 T nm": 1.1, "1000 T nm": 27.0}, "HSE06": {"100 T nm": 1.2, "1000 T nm": 23.0}, "r²SCAN with spin–orbit coupling": {"100 T nm": 1.0, "1000 T nm": 28.0}}, "longitudinal_mean": {"r²SCAN": {"100 T nm": 0.4, "1000 T nm": 6.7}, "PBEsol": {"100 T nm": 0.39, "1000 T nm": 6.6}, "LAK": {"100 T nm": 0.4, "1000 T nm": 7.0}, "HSE06": {"100 T nm": 0.63, "1000 T nm": 7.9}, "r²SCAN with spin–orbit coupling": {"100 T nm": 0.36, "1000 T nm": 6.6}}}, "Fermi_surface": {"r²SCAN": {"rho_lambda_1e-16_ohm_m2": 13.7, "mean_speed_1e5_m_s": 3.51, "ballistic_conductance_1e15_S_m2": {"(001)": 0.556, "(110)": 0.549, "(111)": 0.543}}, "PBEsol": {"rho_lambda_1e-16_ohm_m2": 13.8, "mean_speed_1e5_m_s": 3.2, "ballistic_conductance_1e15_S_m2": {"(001)": 0.553, "(110)": 0.541, "(111)": 0.534}}, "LAK": {"rho_lambda_1e-16_ohm_m2": 13.3, "mean_speed_1e5_m_s": 3.68, "ballistic_conductance_1e15_S_m2": {"(001)": 0.564, "(110)": 0.566, "(111)": 0.563}}, "HSE06": {"rho_lambda_1e-16_ohm_m2": 12.6, "mean_speed_1e5_m_s": 5.63, "ballistic_conductance_1e15_S_m2": {"(001)": 0.571, "(110)": 0.6, "(111)": 0.608}}, "r²SCAN with spin–orbit coupling": {"rho_lambda_1e-16_ohm_m2": 13.8, "mean_speed_1e5_m_s": 3.43, "ballistic_conductance_1e15_S_m2": {"(001)": 0.551, "(110)": 0.543, "(111)": 0.536}}}, "at_0_K": {"Hall_coefficient_1e-10_m3_C": {"r²SCAN": {"equal_mean_free_paths": 0.709, "equal_relaxation_times": -1.15}}, "largest_change_of_a_component_with_finer_meshes_and_sheets_in_r²SCAN": {"equal_mean_free_paths": {"1e-10_m3_C": 0.001, "percent_of_the_largest_component": 0.2}, "equal_relaxation_times": {"1e-10_m3_C": 0.011, "percent_of_the_largest_component": 0.9}}}, "copper_calculated_likewise": {"Hall_coefficient_at_295_K_1e-10_m3_C": {"with_the_phonons'_scattering": {"r²SCAN": -0.399, "PBEsol": -0.389, "RPBE": -0.477}, "equal_mean_free_paths": {"r²SCAN": -0.357, "PBEsol": -0.358, "LAK": -0.35, "HSE06": -0.375}, "equal_relaxation_times": {"r²SCAN": -0.452, "PBEsol": -0.453, "LAK": -0.444, "HSE06": -0.472}}, "transverse_magnetoresistance_at_100_T_nm_percent": {"r²SCAN": 0.027, "PBEsol": 0.027, "LAK": 0.027, "HSE06": 0.028}}, "structure_in_r²SCAN": {"conventional_cell": {"lengths_A": [3.8172, 3.8172, 3.8172], "angles_deg": [90.0, 90.0, 90.0]}, "primitive_vectors_A": [[3.8172, 0.0, 0.0], [0.0, 3.8172, 0.0], [0.0, 0.0, 3.8172]], "fractional_sites": [["Ni", 0.0, 0.5, 0.5], ["Ni", 0.5, 0.0, 0.5], ["Ni", 0.5, 0.5, 0.0], ["Cd", 0.0, 0.0, 0.0], ["N", 0.5, 0.5, 0.5]]}, "notes_on_the_results": {"doubts": ["In HSE06 the program warned of a possible lower state, with a gap or unpaired spins, though true metals can get that warning too. None was searched for.", "The mean Hall coefficient's sign depends on the scattering: r²SCAN's for equal paths is the opposite of that for equal times, and so may be wrong.", "In r²SCAN its bands' parts of the mean Hall coefficient for equal paths nearly cancel, so unequal scattering could change even its sign."]}, "run_times": ["r²SCAN relaxation of the crystal, with a search for lower electronic states, in our DFT code (5 atoms): 54 s on 32 vCPUs (Intel Xeon).", "r²SCAN Fermi sheets at 295 K, with their orbits in a magnetic field, in our DFT code (5 atoms): 480 s on 16 vCPUs (AMD EPYC 9755).", "r²SCAN Fermi sheets at 0 K, with their orbits in a magnetic field, in our DFT code, 2 runs (5 atoms): 12 to 26 s each on 16 vCPUs (AMD EPYC 9755, Intel Xeon).", "PBEsol Fermi sheets at 295 K, with their orbits in a magnetic field, in our DFT code (5 atoms): 109 s on 16 vCPUs (AMD EPYC).", "LAK Fermi sheets at 295 K, with their orbits in a magnetic field, in our DFT code (5 atoms): 172 s on 16 vCPUs (AMD EPYC 9755).", "HSE06 Fermi sheets at 295 K, with their orbits in a magnetic field, in our DFT code (5 atoms): 159 s on 16 vCPUs (AMD EPYC).", "r²SCAN with spin–orbit coupling Fermi sheets at 295 K, with their orbits in a magnetic field, in our DFT code (5 atoms): 44 s on 16 vCPUs (AMD EPYC 9R45)."]}